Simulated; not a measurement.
{"series": "Zr on Ga in GaN", "what_changes": "the dopant's concentration, and with it the shape of its ordered array", "about": "These values are gathered from the members' own records, and the series may have further members that aren't given here. A pair of members is compared in the methods that have both. The methods disagree on it if two put it in opposite orders, each by more than any stated margin, and it's otherwise too close to tell if one is within that margin. Signs are counted likewise. A percentage is null where the mean size is within the margin. Agreement between methods doesn't show that they're right.", "quantities": [{"quantity": "free electrons for each dopant, with holes negative", "methods_and_checks": ["Plane-wave PAW calculations in VASP 6.6.1 (our patched build) of ordered supercells with the undoped lattice, on r²SCAN's structures (with rVV10 in a layered host), with no spin–orbit coupling. Our own script unfolds their bands onto the host's."], "members": [{"member": "1.39% of the Ga sites (6.1×10²⁰ cm⁻³)", "r²SCAN": 1.0, "TASK": 1.0, "LAK": 1.0}, {"member": "2.78% of the Ga sites (1.2×10²¹ cm⁻³)", "HSE06": 1.0, "r²SCAN": 1.0, "TASK": 1.0, "LAK": 1.0}, {"member": "6.25% of the Ga sites (2.7×10²¹ cm⁻³)", "note": "In HSE06, r²SCAN, TASK and LAK its own states pin the Fermi level, so its carriers are a rough estimate, which is very sensitive to its bonds and the k-mesh. In TASK it mixes so much with the band that its mass is rough.", "HSE06": 0.66, "r²SCAN": 0.63, "TASK": 0.58, "LAK": 0.62}], "agreement": {"margin": 0.15, "all methods": {"on_each_member's_sign": {"agree": 3, "disagree": 0}, "on_each_pair's_order": {"agree": 2, "disagree": 0, "too_close_to_tell": 1}}, "TASK against r²SCAN": {"on_each_member's_sign": {"agree": 3, "disagree": 0}, "on_each_pair's_order": {"agree": 2, "disagree": 0, "too_close_to_tell": 1}, "mean_difference": -0.0167, "mean_absolute_difference_as_percent_of_the_mean_size": 1.9, "mean_absolute_difference_in_changes_between_members_as_percent_of_their_mean_size": 13.5}, "LAK against r²SCAN": {"on_each_member's_sign": {"agree": 3, "disagree": 0}, "on_each_pair's_order": {"agree": 2, "disagree": 0, "too_close_to_tell": 1}, "mean_difference": -0.00333, "mean_absolute_difference_as_percent_of_the_mean_size": 0.4, "mean_absolute_difference_in_changes_between_members_as_percent_of_their_mean_size": 2.7}, "HSE06 against r²SCAN": {"on_each_member's_sign": {"agree": 2, "disagree": 0}, "on_each_pair's_order": {"agree": 1, "disagree": 0}, "mean_difference": 0.015, "mean_absolute_difference_as_percent_of_the_mean_size": 1.8, "mean_absolute_difference_in_changes_between_members_as_percent_of_their_mean_size": 8.1}}}, {"quantity": "the change in the gap between the host's band edges, at the undoped lattice, in eV", "methods_and_checks": ["Plane-wave PAW calculations in VASP 6.6.1 (our patched build) of ordered supercells with the undoped lattice, on r²SCAN's structures (with rVV10 in a layered host), with no spin–orbit coupling. Our own script unfolds their bands onto the host's. None of these functionals has the carriers' dynamical screening, which narrows a real doped crystal's gap, and only the hybrid has part of their exchange. The gap's narrowing by carriers missed our check: for Si in β-Ga₂O₃ and Zn in GaAs, HSE06 gave only about 12% of that inferred from measurements, and the meta-GGAs about 5%. For 11 isovalent dopants in tetrahedral hosts and In₂O₃, HSE06's change of gap, with the lattice free, always had the measured sign, and a median error of 0.02 eV, or 18% (15 to 34% in the meta-GGAs). It missed our check on the differences between one host's dopants. The array's shape matters. For 147 dopants in two shapes of cell, scaled to one concentration, r²SCAN's change of gap differed by a median of 0.012 eV (28% of it), and for one in ten by over 0.04 eV, or more than its own size. The edges are the host's own, at Γ and at Γ, and each is the mean of any states that the dopant splits, at one k-point of the cell. Its own states, a split-off one or another valley may lie further into the gap."], "members": [{"member": "1.39% of the Ga sites (6.1×10²⁰ cm⁻³)", "r²SCAN": 0.04, "TASK": 0.032, "LAK": 0.039}, {"member": "2.78% of the Ga sites (1.2×10²¹ cm⁻³)", "HSE06": -0.034, "r²SCAN": 0.063, "TASK": 0.045, "LAK": 0.061}, {"member": "6.25% of the Ga sites (2.7×10²¹ cm⁻³)", "note": "In HSE06, r²SCAN, TASK and LAK its own states pin the Fermi level, so its carriers are a rough estimate, which is very sensitive to its bonds and the k-mesh. In TASK it mixes so much with the band that its mass is rough.", "HSE06": -0.061, "r²SCAN": 0.094, "TASK": 0.085, "LAK": 0.105}], "agreement": {"margin": 0.01, "all methods": {"on_each_member's_sign": {"agree": 1, "disagree": 2}, "on_each_pair's_order": {"agree": 2, "disagree": 1}}, "TASK against r²SCAN": {"on_each_member's_sign": {"agree": 3, "disagree": 0}, "on_each_pair's_order": {"agree": 3, "disagree": 0}, "mean_difference": -0.0117, "mean_absolute_difference_as_percent_of_the_mean_size": 17.8, "mean_absolute_difference_in_changes_between_members_as_percent_of_their_mean_size": 18.5}, "LAK against r²SCAN": {"on_each_member's_sign": {"agree": 3, "disagree": 0}, "on_each_pair's_order": {"agree": 3, "disagree": 0}, "mean_difference": 0.00267, "mean_absolute_difference_as_percent_of_the_mean_size": 7.1, "mean_absolute_difference_in_changes_between_members_as_percent_of_their_mean_size": 24.1}, "HSE06 against r²SCAN": {"on_each_member's_sign": {"agree": 0, "disagree": 2}, "on_each_pair's_order": {"agree": 0, "disagree": 1}, "mean_difference": -0.126, "mean_absolute_difference_as_percent_of_the_mean_size": 160.5, "mean_absolute_difference_in_changes_between_members_as_percent_of_their_mean_size": 187.1}}}, {"quantity": "the change in the gap once the lattice is free, in eV", "methods_and_checks": ["Plane-wave PAW calculations in VASP 6.6.1 (our patched build) of ordered supercells with the undoped lattice, on r²SCAN's structures (with rVV10 in a layered host), with no spin–orbit coupling. Our own script unfolds their bands onto the host's. None of these functionals has the carriers' dynamical screening, which narrows a real doped crystal's gap, and only the hybrid has part of their exchange. The gap's narrowing by carriers missed our check: for Si in β-Ga₂O₃ and Zn in GaAs, HSE06 gave only about 12% of that inferred from measurements, and the meta-GGAs about 5%. For 11 isovalent dopants in tetrahedral hosts and In₂O₃, HSE06's change of gap, with the lattice free, always had the measured sign, and a median error of 0.02 eV, or 18% (15 to 34% in the meta-GGAs). It missed our check on the differences between one host's dopants. The array's shape matters. For 147 dopants in two shapes of cell, scaled to one concentration, r²SCAN's change of gap differed by a median of 0.012 eV (28% of it), and for one in ten by over 0.04 eV, or more than its own size. The edges are the host's own, at Γ and at Γ, and each is the mean of any states that the dopant splits, at one k-point of the cell. Its own states, a split-off one or another valley may lie further into the gap. To that is added the undoped host's change of gap, in r²SCAN, under the strain that would free the doped cell."], "members": [{"member": "1.39% of the Ga sites (6.1×10²⁰ cm⁻³)", "r²SCAN": -0.013, "TASK": -0.021, "LAK": -0.014}, {"member": "2.78% of the Ga sites (1.2×10²¹ cm⁻³)", "HSE06": -0.138, "r²SCAN": -0.042, "TASK": -0.059, "LAK": -0.043}, {"member": "6.25% of the Ga sites (2.7×10²¹ cm⁻³)", "note": "In HSE06, r²SCAN, TASK and LAK its own states pin the Fermi level, so its carriers are a rough estimate, which is very sensitive to its bonds and the k-mesh. In TASK it mixes so much with the band that its mass is rough.", "HSE06": -0.277, "r²SCAN": -0.123, "TASK": -0.131, "LAK": -0.111}], "agreement": {"margin": 0.01, "all methods": {"on_each_member's_sign": {"agree": 3, "disagree": 0}, "on_each_pair's_order": {"agree": 3, "disagree": 0}}, "TASK against r²SCAN": {"on_each_member's_sign": {"agree": 3, "disagree": 0}, "on_each_pair's_order": {"agree": 3, "disagree": 0}, "mean_difference": -0.011, "mean_absolute_difference_as_percent_of_the_mean_size": 18.5, "mean_absolute_difference_in_changes_between_members_as_percent_of_their_mean_size": 8.2}, "LAK against r²SCAN": {"on_each_member's_sign": {"agree": 3, "disagree": 0}, "on_each_pair's_order": {"agree": 3, "disagree": 0}, "mean_difference": 0.00333, "mean_absolute_difference_as_percent_of_the_mean_size": 7.9, "mean_absolute_difference_in_changes_between_members_as_percent_of_their_mean_size": 11.8}, "HSE06 against r²SCAN": {"on_each_member's_sign": {"agree": 2, "disagree": 0}, "on_each_pair's_order": {"agree": 1, "disagree": 0}, "mean_difference": -0.125, "mean_absolute_difference_as_percent_of_the_mean_size": 151.5, "mean_absolute_difference_in_changes_between_members_as_percent_of_their_mean_size": 71.6}}}, {"quantity": "the Fermi level's depth into the conduction band, in eV", "methods_and_checks": ["Plane-wave PAW calculations in VASP 6.6.1 (our patched build) of ordered supercells with the undoped lattice, on r²SCAN's structures (with rVV10 in a layered host), with no spin–orbit coupling. Our own script unfolds their bands onto the host's. The rise of the absorption edge, or of the Fermi level over the valence edge, missed our check: for 10 donors in oxides and GaN, HSE06's was always above the measured one, by a median of 0.24 eV, or 82%, and the meta-GGAs' by 0.23 to 0.29 eV. It had the right order in 39 of the 41 pairs of one lab's samples that differ by over 0.05 eV. Between two shapes of cell, for 120 donors and acceptors in r²SCAN, the dopant's effect on the Fermi level differed by a median of 0.006 eV (2% of its depth), and for one in ten by over 0.04 eV (9%). Its effect on the mass differed by under 4% of the mass for nine in ten."], "members": [{"member": "1.39% of the Ga sites (6.1×10²⁰ cm⁻³)", "r²SCAN": 0.947, "TASK": 0.925, "LAK": 0.909}, {"member": "2.78% of the Ga sites (1.2×10²¹ cm⁻³)", "HSE06": 1.326, "r²SCAN": 1.296, "TASK": 1.286, "LAK": 1.255}, {"member": "6.25% of the Ga sites (2.7×10²¹ cm⁻³)", "note": "In HSE06, r²SCAN, TASK and LAK its own states pin the Fermi level, so its carriers are a rough estimate, which is very sensitive to its bonds and the k-mesh. In TASK it mixes so much with the band that its mass is rough.", "HSE06": 1.595, "r²SCAN": 1.557, "TASK": 1.456, "LAK": 1.457}], "agreement": {"margin": 0.03, "all methods": {"on_each_member's_sign": {"agree": 3, "disagree": 0}, "on_each_pair's_order": {"agree": 3, "disagree": 0}}, "TASK against r²SCAN": {"on_each_member's_sign": {"agree": 3, "disagree": 0}, "on_each_pair's_order": {"agree": 3, "disagree": 0}, "mean_difference": -0.0443, "mean_absolute_difference_as_percent_of_the_mean_size": 3.5, "mean_absolute_difference_in_changes_between_members_as_percent_of_their_mean_size": 14.9}, "LAK against r²SCAN": {"on_each_member's_sign": {"agree": 3, "disagree": 0}, "on_each_pair's_order": {"agree": 3, "disagree": 0}, "mean_difference": -0.0597, "mean_absolute_difference_as_percent_of_the_mean_size": 4.7, "mean_absolute_difference_in_changes_between_members_as_percent_of_their_mean_size": 10.2}, "HSE06 against r²SCAN": {"on_each_member's_sign": {"agree": 2, "disagree": 0}, "on_each_pair's_order": {"agree": 1, "disagree": 0}, "mean_difference": 0.034, "mean_absolute_difference_as_percent_of_the_mean_size": 2.4, "mean_absolute_difference_in_changes_between_members_as_percent_of_their_mean_size": 3.1}}}, {"quantity": "the electrons' optical mass, in free electron masses", "methods_and_checks": ["Plane-wave PAW calculations in VASP 6.6.1 (our patched build) of ordered supercells with the undoped lattice, on r²SCAN's structures (with rVV10 in a layered host), with no spin–orbit coupling. Our own script unfolds their bands onto the host's. The masses missed our check against measured plasma energies: for 10 pairs of host and dopant, HSE06's median error was 32%, and the meta-GGAs' 19 to 34%. In HSE06, Mo in In₂O₃ got no mass, and counts as a miss. P in Ge was within 1%, Sn in In₂O₃ about 10% too light, C in GaAs 45% too heavy, and Nb in SrTiO₃ 65% too light. Two labs' masses for Al in ZnO themselves differ by a factor of 1.8. Between two shapes of cell, for 120 donors and acceptors in r²SCAN, the dopant's effect on the Fermi level differed by a median of 0.006 eV (2% of its depth), and for one in ten by over 0.04 eV (9%). Its effect on the mass differed by under 4% of the mass for nine in ten."], "members": [{"member": "1.39% of the Ga sites (6.1×10²⁰ cm⁻³)", "r²SCAN": 0.376, "TASK": 0.37, "LAK": 0.381}, {"member": "2.78% of the Ga sites (1.2×10²¹ cm⁻³)", "HSE06": 0.448, "r²SCAN": 0.48, "TASK": 0.47, "LAK": 0.489}, {"member": "6.25% of the Ga sites (2.7×10²¹ cm⁻³)", "note": "In HSE06, r²SCAN, TASK and LAK its own states pin the Fermi level, so its carriers are a rough estimate, which is very sensitive to its bonds and the k-mesh. In TASK it mixes so much with the band that its mass is rough.", "HSE06": 0.517, "TASK": 0.509, "LAK": 0.541}], "agreement": {"margin": 0.04, "all methods": {"on_each_member's_sign": {"agree": 3, "disagree": 0}, "on_each_pair's_order": {"agree": 2, "disagree": 0, "too_close_to_tell": 1}}, "LAK against TASK": {"on_each_member's_sign": {"agree": 3, "disagree": 0}, "on_each_pair's_order": {"agree": 2, "disagree": 0, "too_close_to_tell": 1}, "mean_difference": 0.0207, "mean_absolute_difference_as_percent_of_the_mean_size": 4.6, "mean_absolute_difference_in_changes_between_members_as_percent_of_their_mean_size": 15.1}, "r²SCAN against TASK": {"on_each_member's_sign": {"agree": 2, "disagree": 0}, "on_each_pair's_order": {"agree": 1, "disagree": 0}, "mean_difference": 0.008, "mean_absolute_difference_as_percent_of_the_mean_size": 1.9, "mean_absolute_difference_in_changes_between_members_as_percent_of_their_mean_size": 4.0}, "HSE06 against TASK": {"on_each_member's_sign": {"agree": 2, "disagree": 0}, "on_each_pair's_order": {"agree": 0, "disagree": 0, "too_close_to_tell": 1}, "mean_difference": -0.007, "mean_absolute_difference_as_percent_of_the_mean_size": 3.1, "mean_absolute_difference_in_changes_between_members_as_percent_of_their_mean_size": null}}}, {"quantity": "the electrons' optical mass over that of the undoped host's rigid bands with as many, less one, in %", "methods_and_checks": ["Plane-wave PAW calculations in VASP 6.6.1 (our patched build) of ordered supercells with the undoped lattice, on r²SCAN's structures (with rVV10 in a layered host), with no spin–orbit coupling. Our own script unfolds their bands onto the host's. Between two shapes of cell, for 120 donors and acceptors in r²SCAN, the dopant's effect on the Fermi level differed by a median of 0.006 eV (2% of its depth), and for one in ten by over 0.04 eV (9%). Its effect on the mass differed by under 4% of the mass for nine in ten."], "members": [{"member": "1.39% of the Ga sites (6.1×10²⁰ cm⁻³)", "r²SCAN": 2.0, "TASK": 2.0, "LAK": 2.0}, {"member": "2.78% of the Ga sites (1.2×10²¹ cm⁻³)", "HSE06": 1.0, "r²SCAN": 4.0, "TASK": 6.0, "LAK": 6.0}, {"member": "6.25% of the Ga sites (2.7×10²¹ cm⁻³)", "note": "In HSE06, r²SCAN, TASK and LAK its own states pin the Fermi level, so its carriers are a rough estimate, which is very sensitive to its bonds and the k-mesh. In TASK it mixes so much with the band that its mass is rough.", "HSE06": 1.0, "TASK": 5.0, "LAK": 5.0}], "agreement": {"margin": 8.0, "all methods": {"on_each_member's_sign": {"agree": 0, "disagree": 0, "too_close_to_tell": 3}, "on_each_pair's_order": {"agree": 0, "disagree": 0, "too_close_to_tell": 3}}, "LAK against TASK": {"on_each_member's_sign": {"agree": 0, "disagree": 0, "too_close_to_tell": 3}, "on_each_pair's_order": {"agree": 0, "disagree": 0, "too_close_to_tell": 3}, "mean_difference": 0.0, "mean_absolute_difference_as_percent_of_the_mean_size": null, "mean_absolute_difference_in_changes_between_members_as_percent_of_their_mean_size": null}, "r²SCAN against TASK": {"on_each_member's_sign": {"agree": 0, "disagree": 0, "too_close_to_tell": 2}, "on_each_pair's_order": {"agree": 0, "disagree": 0, "too_close_to_tell": 1}, "mean_difference": -1.0, "mean_absolute_difference_as_percent_of_the_mean_size": null, "mean_absolute_difference_in_changes_between_members_as_percent_of_their_mean_size": null}, "HSE06 against TASK": {"on_each_member's_sign": {"agree": 0, "disagree": 0, "too_close_to_tell": 2}, "on_each_pair's_order": {"agree": 0, "disagree": 0, "too_close_to_tell": 1}, "mean_difference": -4.5, "mean_absolute_difference_as_percent_of_the_mean_size": null, "mean_absolute_difference_in_changes_between_members_as_percent_of_their_mean_size": null}}}, {"quantity": "the rise of the vertical absorption edge with electrons, at the undoped lattice, in eV", "methods_and_checks": ["Plane-wave PAW calculations in VASP 6.6.1 (our patched build) of ordered supercells with the undoped lattice, on r²SCAN's structures (with rVV10 in a layered host), with no spin–orbit coupling. Our own script unfolds their bands onto the host's. None of these functionals has the carriers' dynamical screening, which narrows a real doped crystal's gap, and only the hybrid has part of their exchange. The rise of the absorption edge, or of the Fermi level over the valence edge, missed our check: for 10 donors in oxides and GaN, HSE06's was always above the measured one, by a median of 0.24 eV, or 82%, and the meta-GGAs' by 0.23 to 0.29 eV. It had the right order in 39 of the 41 pairs of one lab's samples that differ by over 0.05 eV."], "members": [{"member": "1.39% of the Ga sites (6.1×10²⁰ cm⁻³)", "r²SCAN": 1.106, "TASK": 1.077, "LAK": 1.065}, {"member": "2.78% of the Ga sites (1.2×10²¹ cm⁻³)", "HSE06": 1.488, "r²SCAN": 1.545, "TASK": 1.521, "LAK": 1.501}, {"member": "6.25% of the Ga sites (2.7×10²¹ cm⁻³)", "note": "In HSE06, r²SCAN, TASK and LAK its own states pin the Fermi level, so its carriers are a rough estimate, which is very sensitive to its bonds and the k-mesh. In TASK it mixes so much with the band that its mass is rough.", "HSE06": 1.772, "r²SCAN": 1.883, "TASK": 1.762, "LAK": 1.788}], "agreement": {"margin": 0.03, "all methods": {"on_each_member's_sign": {"agree": 3, "disagree": 0}, "on_each_pair's_order": {"agree": 3, "disagree": 0}}, "TASK against r²SCAN": {"on_each_member's_sign": {"agree": 3, "disagree": 0}, "on_each_pair's_order": {"agree": 3, "disagree": 0}, "mean_difference": -0.058, "mean_absolute_difference_as_percent_of_the_mean_size": 3.8, "mean_absolute_difference_in_changes_between_members_as_percent_of_their_mean_size": 12.5}, "LAK against r²SCAN": {"on_each_member's_sign": {"agree": 3, "disagree": 0}, "on_each_pair's_order": {"agree": 3, "disagree": 0}, "mean_difference": -0.06, "mean_absolute_difference_as_percent_of_the_mean_size": 4.0, "mean_absolute_difference_in_changes_between_members_as_percent_of_their_mean_size": 6.9}, "HSE06 against r²SCAN": {"on_each_member's_sign": {"agree": 2, "disagree": 0}, "on_each_pair's_order": {"agree": 1, "disagree": 0}, "mean_difference": -0.084, "mean_absolute_difference_as_percent_of_the_mean_size": 4.9, "mean_absolute_difference_in_changes_between_members_as_percent_of_their_mean_size": 16.0}}}, {"quantity": "the lattice's mean linear strain over the dopants' density, in Å³", "methods_and_checks": [{"for": ["1.39% of the Ga sites (6.1×10²⁰ cm⁻³)", "2.78% of the Ga sites (1.2×10²¹ cm⁻³)"], "about": "r²SCAN in VASP 6.6.1 (our patched build): the stress of an ordered supercell, relaxed at the undoped lattice, over the host's stiffness. Against measured lattices, for 17 dopants in Si, Ge, diamond, GaAs, GaSb and two oxides, the median error in the strain over the dopants' density was 0.25 Å³, or 9%, with every sign right, which passed our check. In those oxides, Nb's in SrTiO₃ was 1% too large, and Sn's in In₂O₃ 37% too small. It has no layered host."}, {"for": ["6.25% of the Ga sites (2.7×10²¹ cm⁻³)"], "about": "r²SCAN in VASP 6.6.1 (our patched build): the stress of an ordered supercell, relaxed at the undoped lattice, over the host's stiffness. Against measured lattices, for 17 dopants in Si, Ge, diamond, GaAs, GaSb and two oxides, the median error in the strain over the dopants' density was 0.25 Å³, or 9%, with every sign right, which passed our check. In those oxides, Nb's in SrTiO₃ was 1% too large, and Sn's in In₂O₃ 37% too small. It has no layered host. "}], "members": [{"member": "1.39% of the Ga sites (6.1×10²⁰ cm⁻³)", "r²SCAN": 4.26}, {"member": "2.78% of the Ga sites (1.2×10²¹ cm⁻³)", "r²SCAN": 4.23}, {"member": "6.25% of the Ga sites (2.7×10²¹ cm⁻³)", "note": "In HSE06, r²SCAN, TASK and LAK its own states pin the Fermi level, so its carriers are a rough estimate, which is very sensitive to its bonds and the k-mesh. In TASK it mixes so much with the band that its mass is rough.", "r²SCAN": 3.89}]}]}